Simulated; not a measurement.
{"formula": "Sr2Ca2Mg3", "space_group": "Cmmm", "property": "Bader charges", "method": {"name": "r²SCAN, with Bader's analysis of the density", "program": "our DFT code", "known_error": "In our tests on over 100 crystals, our DFT code's and VASP's mean charges of an element differed by 0.01 e in the median, and by about 0.3 e at most, in perchlorates, where our DFT code's match a calculation with all the electrons."}, "notes": ["Sites are numbered by element in the order of the structure's list, and are given only where an element's atoms differ by 0.05 e or more.", "A Bader charge is not an oxidation state: in a salt it's usually smaller, and in an alloy it also counts how the atoms share the space.", "Our own script averages the atoms' charges, and gives any maximum of the density on a bond between two like atoms of a non-metal or metalloid to those atoms.", "Electrons between the atoms, as in an electride, count as an atom's unless the density has a maximum there."], "values": {"mean_charges_e": {"Sr": 1.12, "Ca": 0.93, "Mg": -1.37}, "charges_of_unlike_sites_e": {"Mg1": -1.11, "Mg2": -1.5}, "mean_basin_volumes_Å3": {"Sr": 25.2, "Ca": 27.5, "Mg": 50.9}}, "structure": {"cell": {"a": 4.126, "b": 31.962, "c": 3.913}, "sites": [["Sr", "4i", 0, 0.0691, 0], ["Ca", "4i", 0, 0.199, 0], ["Mg", "2c", 0.5, 0, 0.5], ["Mg", "4j", 0, 0.3614, 0.5]], "relaxed_in": "r²SCAN", "starting_structure": "a calculated one from the Alexandria database"}, "ground_state": {"method": "r²SCAN", "program": "our DFT code", "energy_above_hull_meV_per_atom": 91, "magnetic_order": "none"}, "run_times": {"this_property": ["Our DFT code, r²SCAN single point with Bader charges (7 atoms, 336 k-points): 32 s on 4 vCPUs (AMD EPYC)."]}}